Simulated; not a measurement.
{"formula": "Ag2CuAsO4", "space_group": "P1", "property": "surface energy and band edges", "of": {"face": "(0 1 0)", "terminations": ["half a plane of Ag, with AgO at 1.10 Å beneath it as cut", "half a plane of Ag, with CuO at 0.67 Å beneath it as cut"]}, "method": {"name": "r²SCAN on a slab, with HSE06 for the band edges that are marked so", "program": "dft", "known_error": "We haven't tested such a face's values against measurement."}, "notes": ["The cut leaves half of one plane on each side, and a face that ends in a whole plane can have very different values.", "The slab's two sides differ, so its energy and stress are their means, and any pair of numbers is in the order of the terminations.", "The slab is bare and stoichiometric. A learned potential (PET-OMat) chose its cut and starting positions, from which r²SCAN relaxed it, with its middle held. A reconstruction may have been missed.", "The remaining notes are on the crystal's structure and ground state.", "r²SCAN binds monovalent Cu in oxides too weakly against divalent Cu and the metal, by about 0.1 eV for each Cu atom in our test against measurement. So it makes Cu₂O unstable against CuO and Cu, though the real one is stable.", "r²SCAN puts Cu's and Ag's filled d levels too high, so such a compound's gap is typically 0.8 to 1.5 eV too narrow, and can close."], "caution": "Some of these results are doubtful; see the notes after them.", "structure": {"cell": {"a": 4.998, "b": 5.058, "c": 5.294, "alpha": 63.7, "beta": 64.95, "gamma": 85.22}, "sites": [["Ag", "1a", 0, 0, 0], ["Ag", "1a", 0.1661, 0.7502, 0.5344], ["Cu", "1a", 0.3814, 0.6061, 0.9755], ["As", "1a", 0.7407, 0.3126, 0.4837], ["O", "1a", 0.0924, 0.2628, 0.2618], ["O", "1a", 0.5272, 0.9908, 0.6308], ["O", "1a", 0.6147, 0.5976, 0.2576], ["O", "1a", 0.753, 0.3794, 0.7667]], "relaxed_in": "r²SCAN", "starting_structure": "a calculated one from the Alexandria database", "slab": {"atoms": 80, "thickness_A": 22.5, "surface_cell": {"a": 5.53, "b": 8.68, "gamma": 86.4}}}, "values": {"mean_surface_energy_J_per_m2": 0.51, "ionisation_energy_eV": null, "electron_affinity_eV": null, "mean_tensile_surface_stress_averaged_over_directions_N_per_m": -0.8, "outer_atoms_move_out_from_slab_middle_A": [{"Ag": -0.74}, {"Ag": -0.63}]}, "ground_state": {"method": "r²SCAN", "program": "dft", "energy_above_hull_meV_per_atom": 71, "magnetic_order": "none"}, "notes_on_the_results": {"notes": ["Once relaxed, the slab seems to have an electric field inside, which tilts its levels from one face to the other. So its levels are unreliable, and aren't given as values.", "Relaxing moves Ag atoms by up to 1.7 Å, so the values are of a face that has rearranged, and may no longer end as it was cut.", "The cut breaks 12.5 Ag–O (2.38 to 2.59 Å) and 4.2 Cu–O (1.90 Å) bonds per nm², besides 6.3 Ag–Cu (2.65 to 2.76 Å) and 4.2 Ag–Ag (2.99 to 3.04 Å) contacts, for the two new faces together.", "Another cut of this face gives 0.61 J/m², as the mean of its two sides."]}, "run_times": {"this_property": ["The learned potential PET-OMat, first guess at the structure, which DFT may not use (8 atoms): 10 s on 4 vCPUs (Intel Xeon).", "The learned potential PET-OMat, screening and relaxations of candidate slabs, 3 runs (at most 128 atoms): from 89 s (1 face) to 8.6 min (12 faces) on 16 vCPUs (Intel Xeon), summing to 12 min.", "r²SCAN single point, 3 runs: from 60 s (16 atoms, 195 k-points) to 3.1 min (48 atoms, 25 k-points, cell with vacuum) on 4 vCPUs, summing to 7.0 min.", "r²SCAN single point (48 atoms, 72 k-points, cell with vacuum): 7 s on one H100 GPU.", "r²SCAN single point, 23 runs: from 16 s (16 atoms, 192 k-points) to 6.0 min (48 atoms, 70 k-points, cell with vacuum) on 16 vCPUs, summing to 65 min.", "r²SCAN single point, 3 runs: from 27 s (8 atoms, 325 k-points) to 2.9 min (16 atoms, 900 k-points) on 4 vCPUs (Intel Xeon), summing to 3.9 min.", "r²SCAN single point (64 atoms, 36 k-points, cell with vacuum): 8 s on one H100 GPU.", "r²SCAN single point (48 atoms, 20 k-points, cell with vacuum): 44 s on 16 vCPUs (AMD EPYC).", "r²SCAN relaxation in a fixed cell, 2 runs (cell with vacuum): 6 s (48 atoms, 12 k-points, 7 steps) and 9 s (64 atoms, 8 k-points, 12 steps) on one H100 GPU.", "r²SCAN relaxation in a fixed cell (64 atoms, 18 k-points, cell with vacuum, 6 steps): 4.7 min on 16 vCPUs (AMD EPYC).", "r²SCAN relaxation in a fixed cell, 9 runs (cell with vacuum): from 55 s (48 atoms, 15 k-points, 6 steps) to 7.4 min (96 atoms, 18 k-points, 9 steps) on 16 vCPUs (AMD EPYC), summing to 27 min.", "r²SCAN single point with band energies, 3 runs (cell with vacuum): from 6.6 min (96 atoms, 36 k-points, bands at 17 k-points) to 7.7 min (80 atoms, 64 k-points, bands at 20 k-points) on 16 vCPUs (AMD EPYC), summing to 22 min.", "r²SCAN single point with band energies, 2 runs (8 atoms, bands at 1 k-point): 9 s (150 k-points) and 21 s (180 k-points) on 4 vCPUs (AMD EPYC).", "HSE06 single point with band energies (8 atoms, 150 k-points, bands at 2 k-points): 25 s on 16 vCPUs (AMD EPYC).", "HSE06 single point, 4 runs (cell with vacuum): from 2.5 min (48 atoms, 9 k-points) to 15 min (64 atoms, 8 k-points) on 16 vCPUs (AMD EPYC), summing to 26 min.", "Together these used 43 vCPU-hours and 30 s of an H100.", "These runs were for 5 cuts of its faces together."]}}